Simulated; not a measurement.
{"formula": "Ti3TeS8", "space_group": "R-3m", "property": "phonon spectrum", "method": {"name": "harmonic phonons by finite displacements in r²SCAN+rVV10", "program": "Our DFT code for the forces and phonopy 4.13 for the interpolation, with our own scripts for the force constants and sums", "known_error": "In our tests of r²SCAN, 11 of 136 crystals with a measured structure had an imaginary mode, and in 7 crystals whose lowest mode was at 20i to 73i cm⁻¹, VASP's lay within 9 cm⁻¹ of it."}, "notes": ["The force constants are from frozen waves at 4 distinct wavevectors, on a superlattice that is at least 14 Å across.", "The LO–TO splitting is from Born charges and ε∞ found by perturbation theory in our DFT code with r²SCAN.", "The optical frequencies at Γ are without the shift of the longitudinal modes.", "The zone's boundary is listed only where a wave doubles the cell.", "The dispersion's lines are in the reciprocal axes of the conventional cell, and run from Γ up to the wave that doubles the primitive cell. A point with * is interpolated, which is least sure for the lowest branches, and can make a real mode imaginary. At ζ = 0 the longitudinal modes have their shift for that direction.", "A negative frequency is an imaginary one.", "Wavevectors q are in the reciprocal axes of the conventional cell.", "The values leave out spin–orbit coupling.", "The remaining notes are on the crystal's structure and ground state.", "Without spin–orbit coupling, a narrow gap in r²SCAN+rVV10 of a compound of Sb, Te, Hg or Tl can be too wide as well as too narrow."], "caution": "Some of these results are doubtful; see the notes after them.", "values": {"has_imaginary_modes": true, "most_imaginary_frequency_cm-1": -62, "most_imaginary_at": "Γ", "highest_frequency_cm-1": 376, "optical_frequencies_at_gamma_cm-1": [-62, -62, 42, 88, 88, 116, 116, 122, 168, 183, 188, 188, 200, 200, 224, 224, 235, 245, 254, 260, 260, 264, 264, 270, 270, 293, 322, 322, 326, 348, 359, 359, 364], "highest_longitudinal_frequency_at_gamma_cm-1": 374, "frequencies_at_zone_boundary_cm-1": {"q = (0, 0, 3/2)": [-59, -59, 23, 23, 47, 61, 89, 89, 116, 116, 123, 177, 180, 188, 188, 199, 199, 225, 225, 238, 241, 261, 261, 262, 262, 264, 276, 276, 288, 320, 320, 320, 347, 354, 354, 376], "q = (0, 1/2, 1)": [-33, 53, 72, 73, 74, 98, 115, 127, 135, 158, 161, 172, 195, 198, 204, 221, 223, 231, 235, 242, 244, 251, 265, 268, 287, 290, 303, 306, 308, 309, 314, 321, 324, 339, 340, 346], "q = (1/2, 0, 1/2)": [-32, 50, 63, 72, 72, 98, 118, 125, 136, 161, 162, 167, 196, 196, 200, 224, 225, 229, 232, 241, 242, 252, 268, 270, 284, 292, 297, 305, 305, 311, 314, 315, 318, 335, 355, 362]}, "dispersion_cm-1": {"(ζ, 0, 0)": {"ζ = 0": [-62, 0, 0, 0, 14, 42, 88, 88, 116, 122, 163, 168, 183, 188, 188, 200, 224, 224, 235, 245, 254, 260, 260, 263, 264, 270, 270, 293, 322, 322, 324, 326, 348, 359, 363, 364], "ζ = 3/4*": [-46, 49, 56, 64, 78, 90, 95, 102, 121, 144, 167, 174, 175, 197, 200, 203, 225, 226, 234, 242, 252, 256, 266, 268, 273, 280, 281, 282, 294, 314, 317, 318, 340, 344, 360, 362], "ζ = 3/2": [-33, 53, 72, 73, 74, 98, 115, 127, 135, 158, 161, 172, 195, 198, 204, 221, 223, 231, 235, 242, 244, 251, 265, 268, 287, 290, 303, 306, 308, 309, 314, 321, 324, 339, 340, 346]}, "(ζ, ζ, 0)": {"ζ = 0": [-62, 0, 0, 0, 14, 42, 88, 88, 116, 122, 163, 168, 183, 188, 188, 200, 224, 224, 235, 245, 254, 260, 260, 263, 264, 270, 270, 293, 322, 322, 324, 326, 348, 359, 363, 364], "ζ = 1/3*": [-31, 52, 68, 74, 76, 93, 95, 158, 160, 171, 176, 183, 184, 195, 207, 208, 219, 232, 233, 239, 240, 247, 264, 274, 276, 301, 304, 309, 310, 310, 312, 315, 319, 336, 342, 347], "ζ = 1/2": [-33, 53, 72, 73, 74, 98, 115, 127, 135, 158, 161, 172, 195, 198, 204, 221, 223, 231, 235, 242, 244, 251, 265, 268, 287, 290, 303, 306, 308, 309, 314, 321, 324, 339, 340, 346]}, "(0, 0, ζ)": {"ζ = 0": [-62, -62, 0, 0, 0, 42, 88, 88, 116, 116, 122, 169, 183, 188, 188, 200, 200, 224, 224, 235, 245, 254, 260, 260, 264, 264, 270, 270, 293, 322, 322, 326, 352, 359, 359, 374], "ζ = 3/4*": [-61, -61, 16, 16, 39, 48, 88, 88, 116, 116, 123, 173, 182, 188, 188, 199, 199, 225, 225, 236, 242, 260, 260, 260, 263, 263, 273, 273, 290, 321, 321, 323, 350, 356, 356, 375], "ζ = 3/2": [-59, -59, 23, 23, 47, 61, 89, 89, 116, 116, 123, 177, 180, 188, 188, 199, 199, 225, 225, 238, 241, 261, 261, 262, 262, 264, 276, 276, 288, 320, 320, 320, 347, 354, 354, 376]}}, "density_of_states": {"bin_width_cm-1": 20, "percent_of_modes": [0, 1, 4, 6, 5, 2, 3, 3, 7, 7, 4, 9, 7, 9, 7, 10, 5, 6, 1], "percent_imaginary": 2.8}, "mean_frequency_cm-1": null, "zero_point_energy_meV_per_atom": null, "vibrational_entropy_J_per_K_mol_atoms": null, "isochoric_heat_capacity_J_per_K_mol_atoms": null}, "structure": {"cell": {"a": 7.069, "c": 17.687}, "sites": [["Ti", "9d", 0.5, 0, 0.5], ["Te", "3b", 0, 0, 0.5], ["S", "6c", 0, 0, 0.2442], ["S", "18h", 0.1582, 0.8418, 0.0871]], "relaxed_in": "r²SCAN+rVV10", "starting_structure": "a calculated one from the Alexandria database"}, "ground_state": {"method": "r²SCAN+rVV10", "program": "our DFT code", "energy_above_hull_meV_per_atom": 60, "magnetic_order": "none"}, "notes_on_the_results": {"notes": ["There are imaginary modes at 4 of the 4 wavevectors that were calculated. The lowest calculated mode is 62i cm⁻¹ at Γ. It has 87% of its kinetic energy on Ti. Ti moves furthest. So the crystal would distort at 0 K, unless zero-point motion prevents it. Heat can make such a structure stable, which harmonic phonons can't show.", "The sums over the modes don't count as values, since they need every mode to be real. With every imaginary mode, which is 2.8% of all, taken as a real one of the same size, the sums over the zone give a mean frequency of 215 cm⁻¹, a zero-point energy of 40.1 meV per atom, and at 298 K an entropy of 28.9 and a heat capacity of 22.5 J/(K·mol of atoms).", "The remaining notes are on the crystal's structure and ground state.", "The crystal's relaxation began in space group C2/m with 12 atoms in the primitive cell, and ended within 0.03 Å of the higher symmetry of space group R-3m."]}, "run_times": {"this_property": ["Our DFT code, r²SCAN+rVV10 single point (12 atoms, 6×6×6 k-mesh): 17 s on 4 vCPUs (Intel Xeon).", "Our DFT code, r²SCAN+rVV10 single point, 40 runs: from 13 s (12 atoms, 6×6×6 k-mesh) to 2.3 min (24 atoms, 108 k-points) on 16 vCPUs, summing to 21 min.", "Our DFT code, r²SCAN DFPT permittivity and Born charges with their ground state (12 atoms, 144 k-points, further k-points of its own for the field's response): 89 s on 16 vCPUs (AMD EPYC).", "phonopy, phonon spectrum and thermal properties from given force constants (12 atoms): 4 s on 4 vCPUs (AMD EPYC).", "phonopy, phonon density of states from given force constants (12 atoms): 2 s on 4 vCPUs (AMD EPYC).", "phonopy, phonon dispersion from given force constants (12 atoms): 1 s on 4 vCPUs (AMD EPYC).", "Together these used 5.9 vCPU-hours."]}}